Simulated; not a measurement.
{"material": "amorphous Si₉₅Sr₅ oxynitride with 48% N", "nominal_atomic_percent": {"N": 29.34, "O": 31.79, "Si": 36.93, "Sr": 1.94}, "how_its_cells_were_made": "The learned potential PET-MAD-S 1.6 cooled 6 melts of about 102 atoms (starting temperature 3700 to 4200 K) at 81 to 92 K/ps, with its pressure corrected to DFT's, to 45% of their starting temperature, and then to 300 K in a few ps. VASP, in r²SCAN+rVV10 without spin, then relaxed each glass's atoms and volume at 0 K. Springs kept the hot anions from pairing. So fast a quench leaves more disorder than a real glass has, and the composition may really crystallise or unmix.", "cells": 6, "density": {"method": "The volume that VASP's r²SCAN+rVV10 gave after the learned potential's quench.", "known_error": "It was 4% from the measured density (root mean square) in 45 oxide glasses and dense films.", "g_per_cm3": 2.81}, "thermal_conductivity": {"method": "Calculated by the harmonic theory of Allen and Feldman, in r²SCAN+rVV10 without spin, by our plane-wave PAW DFT code. That relaxed each cell's atoms again at its volume, to 0.003 eV/Å, and found its force constants by perturbation theory, at 500 eV and Γ. They were interpolated to 4×4×4 wavevectors, with the long-ranged forces of the Born charges. A mode's diffusivity sums its couplings to the others by the heat flux, and we gave that sum's delta function a Gaussian's standard deviation of 1.6 to 1.7 meV, which is four spacings of the lower half of the modes. The modes have Bose–Einstein statistics, and the structure is frozen at every temperature. Anharmonicity, the long free paths of sound waves, any electrons' heat and a film's interfaces are left out.", "known_error": "It usually reads low, and it failed its check on films. For about 55 bulk oxide glasses at room temperature, it gave a median 0.8 of the measured value, and 0.65 to 1.1 for eight in ten. About a quarter of those were measured as diffusivities, which we multiplied by our own heat capacities. For 19 oxide and nitride films the median was 0.8 too, but that range was 0.5 to 1.6, and it predicted the changes between one laboratory's films no better than assuming none. In–Zn and In–Ga–Zn oxides read 0.45 to 0.75, and no oxide of Hf or Zr could be checked. Other temperatures are nearly unchecked, and the cold values can be much lower still, as Si₃N₄'s was at 100 K.", "numerical_tests": "In tests on three to fourteen oxide cells each, other k-points, a higher cutoff or HSE06 moved the value at 300 K by under 2%. Twice the atoms moved Al₂O₃'s by 2%, and SiO₂'s by −1 ± 8%. VASP's force constants, with our own sum, agreed within 3% in two cells.", "at_300_k_w_per_m_k": 1.04, "its_standard_error_over_the_cells": 0.02, "by_cell_at_300_k_w_per_m_k": {"1": 1.07, "2": 1.1, "3": 1.04, "4": 0.987, "5": 1.04, "6": 1.0}, "thermal_diffusivity_at_300_k_mm2_per_s": 0.548, "by_temperature_w_per_m_k": {"100 K": 0.41, "150 K": 0.637, "200 K": 0.81, "250 K": 0.941, "300 K": 1.04, "400 K": 1.18, "500 K": 1.26, "600 K": 1.32}}, "minimum_thermal_conductivity": {"method": "Cahill and Pohl's formula, for comparison, with the speeds of sound from Voigt's averages of VASP's r²SCAN+rVV10 elastic constants. For those a learned potential proposed how the ions follow a strain.", "known_error": "For about 75 oxides and nitrides, the value at 300 K was a median 1.0 times the measured one, and 0.7 to 1.6 for eight in ten. Such cells' Young's moduli average about a fifth under the measured ones, so the speeds are probably a tenth low.", "longitudinal_and_transverse_speeds_km_per_s": [7.92, 4.58], "at_300_k_w_per_m_k": 1.3, "at_high_temperature_w_per_m_k": 1.8}, "thermodynamics": {"method": "Our harmonic sums over the same r²SCAN+rVV10 modes of our DFT code, at constant volume.", "known_error": "They weren't checked against measurements. They leave out anharmonicity, expansion, the glass transition and the configurational entropy.", "heat_capacity_j_per_g_k": {"100 K": 0.201, "150 K": 0.343, "200 K": 0.471, "250 K": 0.582, "300 K": 0.676, "400 K": 0.818, "500 K": 0.913, "600 K": 0.977}, "vibrational_entropy_at_300_k_j_per_k_and_mole_of_atoms": 12.1, "zero_point_energy_mev_per_atom": 106.0}, "vibrations": {"method": "Our sums over the same harmonic r²SCAN+rVV10 modes and Allen–Feldman diffusivities of our DFT code, with the cells pooled. A participation ratio is 1 where all atoms share a mode's energy equally.", "known_error": "They weren't checked against measurements. In four cells of various glasses, VASP's wavenumbers agreed within about 5 cm⁻¹ (root mean square). So small a cell describes the lowest band poorly, and overstates a localised mode's participation ratio.", "columns": ["per cent of the modes", "their mean diffusivity in mm²/s", "per cent of the conductivity at 300 K", "their mean participation ratio at Γ", "per cent of the infrared intensity at Γ, by the Born charges of every cell"], "by_wavenumber_per_cm": {"0 to 100": [3.2, 0.975, 9.8, 0.13, 0.2], "100 to 200": [9.6, 0.737, 21.3, 0.42, 0.5], "200 to 300": [11.8, 0.664, 22.0, 0.47, 1.0], "300 to 400": [13.0, 0.595, 19.5, 0.49, 3.6], "400 to 500": [11.9, 0.46, 12.1, 0.47, 7.5], "500 to 600": [7.0, 0.379, 4.9, 0.42, 4.7], "600 to 700": [7.1, 0.362, 3.9, 0.36, 5.1], "700 to 800": [8.8, 0.262, 2.8, 0.3, 10.9], "800 to 900": [7.5, 0.19, 1.3, 0.22, 20.0], "900 to 1000": [6.9, 0.214, 1.0, 0.18, 20.9], "1000 to 1100": [6.6, 0.262, 0.9, 0.19, 15.9], "1100 to 1200": [4.3, 0.265, 0.5, 0.14, 6.2], "1200 to 1300": [2.0, 0.107, 0.1, 0.04, 3.0], "1300 to 1400": [0.3, 0.022, 0.0, 0.02, 0.5]}}, "dielectric_response": {"method": "Perturbation theory in r²SCAN+rVV10 by our DFT code, on a shifted 2×2×2 mesh, with the ions' part from the harmonic modes at Γ. One soft mode can dominate that part in a cell, so these are medians over every cell.", "known_error": "These weren't themselves checked against measurements. In 356 oxide cells both constants were a median 2% above those of a method in VASP, whose static constant erred by about 25% against measured oxides. That one was 1.6 to 1.8 times too high for five of nine films with much La or Zr, and only 0.4 to 0.6 of the four highest measured constants, those of Nb₂O₅, SrTa₂O₆, LaLuO₃ and a bismuth borate.", "electronic_dielectric_constant": 3.07, "static_dielectric_constant": 6.74, "mean_born_charges_e": {"N": -2.2, "O": -1.85, "Si": 3.2, "Sr": 2.51}}, "run_times": ["r²SCAN+rVV10 relaxation, perturbation theory with a field and Allen–Feldman sums in our DFT code, 6 runs (100 to 103 atoms): 371 to 407 s each on 16 vCPUs (AMD EPYC)."]}